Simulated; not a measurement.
{"formula": "Y3Ru2Pt", "space_group": "P4/mmm", "property": "optical response and colour of a metal", "method": {"name": "r²SCAN", "program": "dft", "known_error": "In our tests on 21 metals, its reflectance near 633 nm missed the measured one by 4 percentage points in the median, but by 19 to 28 in copper, TiN and AuAl₂, and in an earlier test by 38 in VN."}, "notes": ["The spectrum is that of independent particles, without local fields or spin–orbit coupling. The free electrons' damping isn't calculated, but taken as 0.1 eV. The transitions between bands are smeared by 0.1 eV, and their lifetimes, which would smooth peaks and dips, are left out.", "A reflectance is a flat surface's at normal incidence, and the colour is that of its mirror reflection in daylight. They and ε are means over polarisations. The film is free-standing and has that mean ε, and the sunlight is AM1.5G. The sphere is far smaller than the wavelength, and a value for a range is a mean over photon energy.", "The lowest plasmon is taken as the first energy at which ε₁ rises through zero with an ε₂ under 2, or under 5 if that zero is sharp. The strongest peak of energy loss can lie far higher. Over 8 eV ε₁ often grazes zero, so the plasmon can be many eV wide, and another zero could have counted. Its energy hasn't been tested against measurement."], "structure": {"cell": {"a": 3.444, "c": 10.115}, "sites": [["Y", "1a", 0, 0, 0], ["Y", "2g", 0, 0, 0.3284], ["Ru", "2h", 0.5, 0.5, 0.1693], ["Pt", "1d", 0.5, 0.5, 0.5]], "relaxed_in": "r²SCAN", "starting_structure": "a calculated one from the Alexandria database"}, "values": {"unscreened_plasma_energy_of_free_electrons_eV": 4.69, "least_unscreened_plasma_energy_over_polarisations_eV": 4.26, "polarisation_of_plasmon_and_onset": "along c", "lowest_plasmon_eV": 11.73, "interband_onset_eV": null, "reflectance_percent": {"450 nm": 43, "550 nm": 45, "633 nm": 57, "650 nm": 58}, "permittivity_at_633_nm": {"ε1": -4.8, "ε2": 13}, "interband_ε2": {"0.5 eV": 65, "0.75 eV": 37, "1 eV": 34, "1.25 eV": 29, "1.5 eV": 21, "2 eV": 13, "3 eV": 11, "5 eV": 8.7}, "plasmonic_quality_−ε1/ε2_at_633_nm": 0.36, "colour_CIELAB": {"L*": 75, "a*": 7, "b*": 5, "C*": 8}, "sunlight_absorbed_by_an_opaque_piece_percent": 40, "daylight_through_a_10_nm_film_percent": 35, "width_of_hyperbolic_range_eV": 0.0, "absorption_of_a_small_sphere_in_water_um2_per_um3": {"400 to 700 nm": 20, "700 to 1350 nm": 5.4}, "mean_interband_ε2_from_800_to_2500_nm": 35}, "ground_state": {"method": "r²SCAN", "program": "dft", "energy_above_hull_meV_per_atom": 4, "magnetic_order": "none"}, "notes_on_the_results": {"notes": ["The free electrons' plasma energy is 4.69 eV (4.3 across c and 5.4 along c). The plasmon is given for light polarised along c, where the crystal conducts best. That polarisation's ε₁ first rises through zero at 2.26 eV, but with an ε₂ of 7.0 that is too damped to count as a plasmon. The lowest zero that is sharp, or has little loss, is the plasmon at 11.73 eV.", "Up to 8 eV, the mean ε₂ of the transitions between bands has a local peak of 14 at 4.3 eV. For light polarised along c, the ε₂ of the transitions between bands is already over 1 at 0.3 eV, the lowest energy that is looked at, so no onset is given. A clear window, in which it stays under 1 just above the plasmon, is looked for only where the plasmon lies under 5 eV.", "At 633 nm, depending on the polarisation, it reflects 55% across c and 60% along c, a contrast of 4 points by the unrounded values.", "The absorption of a small sphere of it in water has no strong, clear peak between 0.5 and 5 eV, but rises to 59 μm² per μm³ by 5 eV. The sphere's plasmon needs ε₁ near −3.5 and a small ε₂.", "From 2.27 eV to 2.83 eV, ε₁ is negative for one polarisation and positive for another, and that is the widest of several such stretches. But to count as hyperbolic it has to be larger in size than ε₂ in both, and no such range is 0.05 eV wide. Within that stretch it comes nearest at 2.48 eV, where ε is −1.0 + 13i across c and 2.8 + 8.1i along c."]}, "run_times": {"this_property": ["r²SCAN single point with independent-particle optics (6 atoms, 486 k-points, 65 empty bands, k·p interpolation between the k-points): 9.8 min on 4 vCPUs (AMD EPYC)."]}}